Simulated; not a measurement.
{"subject": "A step of wet etching: the In–Sb bond of InCl₂(H₂O)–SbH₂, attacked in water by HF, with 3 further water molecules", "context": "The cluster is a free molecule that stands for one site of InSb, with no lattice to hold it. A metal starts with at most four neighbours here, fewer than it has in many solids, and so may react far more easily than its film. Its levels include its uptake of water, which is taken to be fast, so they aren't like for like with a nonmetal's. It can take up only the case's own few waters, which it shares with any second metal, so it may still have too few. The etchant is met in dilute HF. Clusters and etchants are crossed systematically, so this needn't be a workable etch, and one step's rate isn't a film's etch rate.", "cluster_smiles": "[OH2]->[In:1]([Cl])([Cl])[SbH2:2]", "etchant_smiles": "[FH:3]", "numbered_atoms": "1 is the centre, 2 leaves it, and 3 or an atom like it attacks. Protons on N, O, S and halogens are free to move, so the names are of the starting forms.", "total_charge": 0, "method": {"search": "A learned potential (OrbMol-v2), with a correction for the solvent that we fitted to DFT, searched at random for the complexes, intermediates and saddles, with protons passing directly or by way of the other molecules. It kept only paths on which the named etchant breaks the named bond, though a water may bind the centre too, and which leave the cluster's other bonds whole. So an attack by another of the molecules, on another bond or on a capping group may be faster. Most of that search ran on a quicker network that we taught to copy the potential, which then refined the lowest. A second search tried more of the waters on each metal, and other ways of sharing them and their protons, at the minima and saddles of the likelier paths, and a third did so again at those that then seemed to decide the barrier. DFT converged those that seemed clearly lower, and ωB97M-V chose among them. B3LYP-D4 binds each of a metal's ligands about 10 kJ/mol more weakly than ωB97M-V. That, and its liking for H₃O⁺, were then allowed for in choosing those forms, the paths and the side wells. All structures are closed shells, so no path by way of radicals, or of the solid's own electrons and holes, was searched.", "structures_and_vibrations": "B3LYP-D4 in PySCF, in a C-PCM continuum of water with SMD's radii (but at least 2 Å for metals), then converged the lowest candidates, followed each saddle downhill to both its ends by relaxations in short steps, and gave the vibrations, by differences of its forces. Its basis is def2-SVP on H to F, and def2-TZVP on heavier atoms without the main groups' f functions, with diffuse functions on N, chalcogens and halogens. Every structure, vibration and energy here is from DFT or beyond. ", "energies": "Final energies are single points by PySCF, in the def2-TZVPD basis with density fitting, in SMD's continuum of water at 25 °C, with SMD18's radii for Br and I and at least 2 Å for each metal. Elements past Kr have def2's scalar-relativistic core potentials, and there is no other relativity, no spin–orbit coupling and no counterpoise correction. The second continuum is C-PCM, with 1.2 times the van der Waals radii (1.32 Å for H, and at least 2.4 Å for metals) and no surface tensions. The values in a vacuum are on the same structures. There most ions with two or more negative charges don't bind their last electrons, which only the basis holds in. CCSD(T) is a composite estimate of its basis limit in a vacuum, with ωB97M-V's solvation energy added: Hartree–Fock in quadruple zeta, MP2's correlation extrapolated from triple and quadruple zeta (both by PySCF), and Psi4's DLPNO-CCSD(T) less its local MP2 in triple zeta, with its normal cut-offs, but for a tight one on pairs and looser ones on triples. The bases are jun-cc-pV(n+d)Z for H, B to F and Al to Cl, cc-pwCVnZ for the d block, and aug-cc-pwCVnZ less its highest diffuse shell for the heavier p block, with core potentials from Cu on. The d block's outer cores and the heavier p block's d shells are correlated, and other cores are frozen. On 14 small reactions of ours, the local approximation was 0.014 eV (0.6% of their mean size) from canonical CCSD(T) on average, and at most 0.04 eV (3%), and bound every complex a little too weakly.", "charges_and_bond_orders": "Charges, Wiberg's bond orders (both in intrinsic atomic orbitals) and frontier levels are ωB97M-V's in SMD. Atoms are numbered by their lines in that point's own structure, and angles are in degrees.", "free_energies": "A free energy adds to each method's energy the zero-point and thermal terms of a rigid rotor and harmonic oscillator, with Grimme's free-rotor entropy for soft modes, at 1 mol/L. Each state is the lowest arrangement that was found for it, with no symmetry number or entropy of conformers, so values are for one bond. Changes of conformer and of hydrogen bonds, the moves of protons away from an intermediate's centre or within the reactants' and products' complexes, and a metal's uptake of water are all taken to be fast.", "barriers_and_rates": "The barrier is the largest rise in free energy along the path, from the separate reactants, their complex, or any intermediate that is reached before that rise's top. B3LYP-D4, with estimated thermal terms, judges which minima off the path are so reached. But where such a minimum seemed deep enough to raise the barrier, and its way in lay within about 30 kJ/mol of that top, ωB97M-V at 25 °C settles it for all methods. Every method's barrier is along the path that is lowest by ωB97M-V, which needn't be its own lowest. Rates are Eyring's, with no tunnelling or recrossing. The continuum is that of pure water at 25 °C at every temperature, which is a rough stand-in for a hot or concentrated bath, and its own entropy is counted in the energy. Bringing molecules together costs a gas's entropy here, so a barrier from the separate reactants probably grows too fast with temperature, by roughly 15 kJ/mol in 100 K, and these rates give no reliable activation energy."}, "known_errors": "These calculations missed their check against measurements, in every method. On 31 measured rates of molecules in water, ωB97M-V's barriers are 13 kJ/mol (17%) off on average, which is over a hundredfold in rate. It orders 49 of 53 clearly different pairs of molecules' rates rightly, but its differences are about as far off as the measured ones are large. Against 19 etch rates of Si, Ge and their compounds, each taken as one site's barrier, it's 27 kJ/mol (30%) off, and orders only 16 of 21 clear pairs rightly, so it doesn't predict selectivities. Its 22 activation energies are 30 kJ/mol (51%) too low on average. No molecule tested an oxidation, fluoride's attack on Si, or any bond of Si or Ge but Si–O, and nothing tested HfO₂, ZrO₂, a low-k film or any III–V compound but AlN. For metals, ωB97M-V's barriers are 15 kJ/mol (29%) too low on average for eight exchanges on dissolved Al and Ga. Against nine etch rates of metals' oxides they are 44 (54%) too low, and order only 8 of 14 clear pairs rightly. In our own tests, three new searches in place of the one, with an earlier and less thorough way of following them up, moved 102 barriers by 4 kJ/mol (6%) on average, 13 of them by over 10, and by at most 26. Converging and vibrating the structures again in a triple-zeta basis on every atom moved 21 smaller cases' barriers by 1.2 kJ/mol (1.4%) on average, and by at most 4. The forces leave out the grid's response. Adding it, on a finer grid, moved 34 structures' free energies by 0.3 kJ/mol on average (0.4% of a typical barrier), and by at most 3.", "separate_reactants": {"about": "The zero of every level is the cluster alone at 1 mol/L, and the etchant together with its waters at 1 mol/L, each in the continuum. Its metal has taken up no more water there, so the other levels include any that it then binds.", "cluster": {"centre": "In2", "centre's_charge": 0.97, "centre's_neighbours": [{"atoms": "In2–Sb5", "group": "SbH₂, which leaves", "length_ang": 2.784, "bond_order": 1.0, "charge": 0.18}, {"atoms": "In2–O1", "group": "OH₂", "length_ang": 2.32, "bond_order": 0.25, "charge": -0.72, "hydrogen_bonds_accepted": 0, "angle_from_the_leaving_atom": 109}, {"atoms": "In2–Cl3", "group": "Cl", "length_ang": 2.46, "bond_order": 0.66, "charge": -0.56, "hydrogen_bonds_accepted": 0, "angle_from_the_leaving_atom": 124}, {"atoms": "In2–Cl4", "group": "Cl", "length_ang": 2.456, "bond_order": 0.66, "charge": -0.56, "hydrogen_bonds_accepted": 0, "angle_from_the_leaving_atom": 125}], "highest_filled_eV": -8.753, "lowest_empty_eV": 0.06, "imaginary_modes_counted_as_real_per_cm": ["52i"]}, "etchant_with_its_waters": {"molecules": "HF + 3 H₂O", "highest_filled_eV": -11.694}}, "mechanism": "binding first: the metal takes a new group, beside its waters or in place of one, and the bond breaks afterwards", "lowest_path_found": [{"point": "the reactants' complex", "molecules": "InSbH₄OCl₂ + HF + 3 H₂O", "free_energy_at_25_C_kJ_per_mol": {"ωB97M-V": 11.4, "PBE0-D3(BJ)": 6.0, "r²SCAN-D4": 7.0, "LC-ωPBE-D3(BJ)": 9.7, "ωB97M-V in C-PCM": 15.1}, "energy_without_thermal_terms_by_ωB97M-V_kJ_per_mol": -46.3, "centre": "In2", "centre's_charge": 0.95, "centre's_neighbours": [{"atoms": "In2–Sb5", "group": "SbH₂, which leaves", "length_ang": 2.785, "bond_order": 0.99, "charge": 0.19}, {"atoms": "In2–O1", "group": "OH₂", "length_ang": 2.238, "bond_order": 0.31, "charge": -0.76, "hydrogen_bonds_accepted": 0, "angle_from_the_leaving_atom": 112}, {"atoms": "In2–Cl3", "group": "Cl", "length_ang": 2.453, "bond_order": 0.68, "charge": -0.55, "hydrogen_bonds_accepted": 0, "angle_from_the_leaving_atom": 126}, {"atoms": "In2–Cl4", "group": "Cl", "length_ang": 2.497, "bond_order": 0.6, "charge": -0.54, "hydrogen_bonds_accepted": 1, "angle_from_the_leaving_atom": 119}]}, {"point": "saddle 1", "what": "Between the two ends of its descents, In2–F6 forms.", "unstable_mode_per_cm": "61i", "that_mode_mostly_changes": ["In2–F6"], "free_energy_at_25_C_kJ_per_mol": {"ωB97M-V": 31.3, "PBE0-D3(BJ)": 30.7, "r²SCAN-D4": 24.8, "LC-ωPBE-D3(BJ)": 30.4, "ωB97M-V in C-PCM": 29.5}, "energy_without_thermal_terms_by_ωB97M-V_kJ_per_mol": -19.8, "centre": "In2", "centre's_charge": 0.96, "centre's_neighbours": [{"atoms": "In2–Sb5", "group": "SbH₂, which leaves", "length_ang": 2.786, "bond_order": 0.98, "charge": 0.15}, {"atoms": "In2–Cl3", "group": "Cl", "length_ang": 2.49, "bond_order": 0.61, "charge": -0.54, "hydrogen_bonds_accepted": 1, "angle_from_the_leaving_atom": 125}, {"atoms": "In2–Cl4", "group": "Cl", "length_ang": 2.515, "bond_order": 0.61, "charge": -0.59, "hydrogen_bonds_accepted": 0, "angle_from_the_leaving_atom": 115}, {"atoms": "In2–F6", "group": "F", "length_ang": 2.569, "bond_order": 0.14, "charge": -0.65, "hydrogen_bonds_accepted": 1, "angle_from_the_leaving_atom": 87}, {"atoms": "In2–O7", "group": "OH₂", "length_ang": 2.296, "bond_order": 0.26, "charge": -0.73, "hydrogen_bonds_accepted": 0, "angle_from_the_leaving_atom": 122}], "other_imaginary_modes_counted_as_real_per_cm": ["30i"]}, {"point": "intermediate 1", "what": "an intermediate with the bond whole, and a new group other than water on the metal", "molecules": "InSbH₂Cl₂F⁻ + H₃O⁺ + 3 H₂O", "free_energy_at_25_C_kJ_per_mol": {"ωB97M-V": 17.9, "PBE0-D3(BJ)": 11.0, "r²SCAN-D4": 7.4, "LC-ωPBE-D3(BJ)": 18.1, "ωB97M-V in C-PCM": 16.4}, "energy_without_thermal_terms_by_ωB97M-V_kJ_per_mol": -46.4, "centre": "In2", "centre's_charge": 0.97, "centre's_neighbours": [{"atoms": "In2–Sb5", "group": "SbH₂, which leaves", "length_ang": 2.785, "bond_order": 1.0, "charge": 0.18}, {"atoms": "In2–Cl3", "group": "Cl", "length_ang": 2.496, "bond_order": 0.6, "charge": -0.54, "hydrogen_bonds_accepted": 1, "angle_from_the_leaving_atom": 122}, {"atoms": "In2–Cl4", "group": "Cl", "length_ang": 2.491, "bond_order": 0.61, "charge": -0.54, "hydrogen_bonds_accepted": 1, "angle_from_the_leaving_atom": 120}, {"atoms": "In2–F6", "group": "F", "length_ang": 2.126, "bond_order": 0.35, "charge": -0.65, "hydrogen_bonds_accepted": 1, "angle_from_the_leaving_atom": 114}]}, {"point": "saddle 2", "what": "Between the two ends of its descents, H17 moves from O8 to Sb5.", "unstable_mode_per_cm": "397i", "that_mode_mostly_changes": ["O8–H17", "Sb5–H17"], "free_energy_at_25_C_kJ_per_mol": {"ωB97M-V": 100.6, "PBE0-D3(BJ)": 95.5, "r²SCAN-D4": 92.9, "LC-ωPBE-D3(BJ)": 81.7, "ωB97M-V in C-PCM": 121.9}, "energy_without_thermal_terms_by_ωB97M-V_kJ_per_mol": 51.2, "centre": "In2", "centre's_charge": 1.09, "centre's_neighbours": [{"atoms": "In2–Sb5", "group": "SbH₃, which leaves", "length_ang": 2.764, "bond_order": 0.82, "charge": 0.51}, {"atoms": "In2–Cl3", "group": "Cl", "length_ang": 2.419, "bond_order": 0.72, "charge": -0.52, "hydrogen_bonds_accepted": 0, "angle_from_the_leaving_atom": 121}, {"atoms": "In2–Cl4", "group": "Cl", "length_ang": 2.421, "bond_order": 0.71, "charge": -0.52, "hydrogen_bonds_accepted": 0, "angle_from_the_leaving_atom": 120}, {"atoms": "In2–F6", "group": "F", "length_ang": 2.108, "bond_order": 0.35, "charge": -0.66, "hydrogen_bonds_accepted": 2, "angle_from_the_leaving_atom": 103}], "other_changing_bonds": [{"atoms": "Sb5–H17", "length_ang": 1.774, "bond_order": 0.79}, {"atoms": "O8–H17", "length_ang": 1.563, "bond_order": 0.17}]}, {"point": "intermediate 2", "what": "an intermediate with the bond whole, and a new group other than water on the metal", "molecules": "InSbH₇O₂Cl₂F + 2 H₂O", "free_energy_at_25_C_kJ_per_mol": {"ωB97M-V": 44.4, "PBE0-D3(BJ)": 63.8, "r²SCAN-D4": 47.0, "LC-ωPBE-D3(BJ)": 34.7, "ωB97M-V in C-PCM": 41.9}, "energy_without_thermal_terms_by_ωB97M-V_kJ_per_mol": -12.5, "centre": "In2", "centre's_charge": 1.2, "centre's_neighbours": [{"atoms": "In2–Sb5", "group": "SbH₃, which leaves", "length_ang": 2.96, "bond_order": 0.53, "charge": 0.55}, {"atoms": "In2–O1", "group": "OH₂", "length_ang": 2.318, "bond_order": 0.25, "charge": -0.74, "hydrogen_bonds_accepted": 0, "angle_from_the_leaving_atom": 84}, {"atoms": "In2–Cl3", "group": "Cl", "length_ang": 2.483, "bond_order": 0.62, "charge": -0.57, "hydrogen_bonds_accepted": 0, "angle_from_the_leaving_atom": 93}, {"atoms": "In2–Cl4", "group": "Cl", "length_ang": 2.482, "bond_order": 0.63, "charge": -0.57, "hydrogen_bonds_accepted": 0, "angle_from_the_leaving_atom": 95}, {"atoms": "In2–F6", "group": "F", "length_ang": 2.099, "bond_order": 0.37, "charge": -0.68, "hydrogen_bonds_accepted": 1, "angle_from_the_leaving_atom": 166}, {"atoms": "In2–O8", "group": "OH₂", "length_ang": 2.319, "bond_order": 0.25, "charge": -0.74, "hydrogen_bonds_accepted": 0, "angle_from_the_leaving_atom": 83}], "imaginary_modes_counted_as_real_per_cm": ["54i"]}, {"point": "saddle 3", "what": "Between the two ends of its descents, In2–Sb5 breaks.", "unstable_mode_per_cm": "20i", "that_mode_mostly_changes": ["In2–Sb5"], "free_energy_at_25_C_kJ_per_mol": {"ωB97M-V": 47.7, "PBE0-D3(BJ)": 71.0, "r²SCAN-D4": 52.5, "LC-ωPBE-D3(BJ)": 42.8, "ωB97M-V in C-PCM": 47.3}, "energy_without_thermal_terms_by_ωB97M-V_kJ_per_mol": -3.0, "centre": "In2", "centre's_charge": 1.34, "centre's_neighbours": [{"atoms": "In2–Sb5", "group": "SbH₃, which leaves", "length_ang": 3.935, "bond_order": 0.1, "charge": 0.37}, {"atoms": "In2–O1", "group": "OH₂", "length_ang": 2.201, "bond_order": 0.33, "charge": -0.74, "hydrogen_bonds_accepted": 0, "angle_from_the_leaving_atom": 69}, {"atoms": "In2–Cl3", "group": "Cl", "length_ang": 2.421, "bond_order": 0.7, "charge": -0.52, "hydrogen_bonds_accepted": 0, "angle_from_the_leaving_atom": 77}, {"atoms": "In2–Cl4", "group": "Cl", "length_ang": 2.414, "bond_order": 0.71, "charge": -0.53, "hydrogen_bonds_accepted": 0, "angle_from_the_leaving_atom": 171}, {"atoms": "In2–F6", "group": "F", "length_ang": 2.092, "bond_order": 0.39, "charge": -0.68, "hydrogen_bonds_accepted": 1, "angle_from_the_leaving_atom": 81}, {"atoms": "In2–O9", "group": "OH₂", "length_ang": 2.283, "bond_order": 0.27, "charge": -0.73, "hydrogen_bonds_accepted": 0, "angle_from_the_leaving_atom": 80}]}, {"point": "the products' complex", "molecules": "InH₆O₃Cl₂F + SbH₃ + H₂O", "free_energy_at_25_C_kJ_per_mol": {"ωB97M-V": 32.1, "PBE0-D3(BJ)": 62.0, "r²SCAN-D4": 40.1, "LC-ωPBE-D3(BJ)": 29.3, "ωB97M-V in C-PCM": 28.6}, "energy_without_thermal_terms_by_ωB97M-V_kJ_per_mol": -16.7, "centre": "In2", "centre's_charge": 1.36, "centre's_neighbours": [{"atoms": "In2–Sb5", "group": "SbH₃, which leaves", "length_ang": 4.765, "bond_order": 0, "charge": 0.34}, {"atoms": "In2–O1", "group": "OH₂", "length_ang": 2.289, "bond_order": 0.26, "charge": -0.73, "hydrogen_bonds_accepted": 0}, {"atoms": "In2–Cl3", "group": "Cl", "length_ang": 2.464, "bond_order": 0.65, "charge": -0.57, "hydrogen_bonds_accepted": 0}, {"atoms": "In2–Cl4", "group": "Cl", "length_ang": 2.466, "bond_order": 0.63, "charge": -0.56, "hydrogen_bonds_accepted": 0}, {"atoms": "In2–F6", "group": "F", "length_ang": 2.067, "bond_order": 0.42, "charge": -0.73, "hydrogen_bonds_accepted": 0}, {"atoms": "In2–O8", "group": "OH₂", "length_ang": 2.281, "bond_order": 0.27, "charge": -0.73, "hydrogen_bonds_accepted": 0}, {"atoms": "In2–O9", "group": "OH₂", "length_ang": 2.312, "bond_order": 0.24, "charge": -0.72, "hydrogen_bonds_accepted": 0}], "imaginary_modes_counted_as_real_per_cm": ["6i"]}], "barrier": {"at_25_C_kJ_per_mol": {"ωB97M-V": 100.6, "PBE0-D3(BJ)": 95.5, "r²SCAN-D4": 92.9, "LC-ωPBE-D3(BJ)": 81.7, "ωB97M-V in C-PCM": 121.9}, "range_over_the_methods_kJ_per_mol": 40.2, "that_range_as_percent_of_ωB97M-V's_barrier": 40, "by_ωB97M-V_it_runs": "from the separate reactants to saddle 2", "its_parts_by_ωB97M-V_kJ_per_mol": {"energy_in_a_vacuum": 51.3, "the_continuum": -0.1, "zero_point_energy": -3.1, "thermal_enthalpy": 0.5, "minus_T_times_entropy": 52.0}, "the_same_rise_by_the_structures'_B3LYP-D4_kJ_per_mol": 96.4}, "rates": [{"celsius": 25, "barrier_by_ωB97M-V_kJ_per_mol": 100.6, "log10_of_the_rate_per_second_with_1_mol_per_L_of_etchant": {"ωB97M-V": -4.8, "PBE0-D3(BJ)": -3.9, "r²SCAN-D4": -3.5, "LC-ωPBE-D3(BJ)": -1.5, "ωB97M-V in C-PCM": -8.6}}, {"celsius": 80, "barrier_by_ωB97M-V_kJ_per_mol": 110.8, "log10_of_the_rate_per_second_with_1_mol_per_L_of_etchant": {"ωB97M-V": -3.5, "PBE0-D3(BJ)": -2.8, "r²SCAN-D4": -2.4, "LC-ωPBE-D3(BJ)": -0.7, "ωB97M-V in C-PCM": -6.7}}], "another_path": {"mechanism": "binding first: the metal takes a new group, beside its waters or in place of one, and the bond breaks afterwards", "points": ["the reactants' complex", {"point": "saddle 4", "what": "Between the two ends of its descents, In2–F6 forms, H14 moves from F6 to O1, H17 moves from O8 to Sb5 and H18 moves from O1 to O8.", "unstable_mode_per_cm": "1057i", "that_mode_mostly_changes": ["O8–H17", "Sb5–H17"], "free_energy_at_25_C_kJ_per_mol": {"ωB97M-V": 107.0, "PBE0-D3(BJ)": 113.9, "r²SCAN-D4": 96.1, "LC-ωPBE-D3(BJ)": 96.5, "ωB97M-V in C-PCM": 100.7}, "energy_without_thermal_terms_by_ωB97M-V_kJ_per_mol": 54.6, "centre": "In2", "centre's_charge": 1.1, "centre's_neighbours": [{"atoms": "In2–Sb5", "group": "SbH₃, which leaves", "length_ang": 2.828, "bond_order": 0.74, "charge": 0.3}, {"atoms": "In2–Cl3", "group": "Cl", "length_ang": 2.509, "bond_order": 0.59, "charge": -0.59, "hydrogen_bonds_accepted": 0, "angle_from_the_leaving_atom": 105}, {"atoms": "In2–Cl4", "group": "Cl", "length_ang": 2.51, "bond_order": 0.61, "charge": -0.59, "hydrogen_bonds_accepted": 0, "angle_from_the_leaving_atom": 105}, {"atoms": "In2–F6", "group": "F", "length_ang": 2.163, "bond_order": 0.31, "charge": -0.7, "hydrogen_bonds_accepted": 1, "angle_from_the_leaving_atom": 92}, {"atoms": "In2–O7", "group": "OH₂", "length_ang": 2.418, "bond_order": 0.2, "charge": -0.74, "hydrogen_bonds_accepted": 0, "angle_from_the_leaving_atom": 88}, {"atoms": "In2–O9", "group": "OH₂", "length_ang": 2.353, "bond_order": 0.23, "charge": -0.72, "hydrogen_bonds_accepted": 0, "angle_from_the_leaving_atom": 162}], "other_changing_bonds": [{"atoms": "Sb5–H17", "length_ang": 1.87, "bond_order": 0.66}, {"atoms": "O8–H17", "length_ang": 1.37, "bond_order": 0.28}]}, "intermediate 2", "saddle 3", "the products' complex"], "barrier_at_25_C_kJ_per_mol": {"ωB97M-V": 107.0, "PBE0-D3(BJ)": 113.9, "r²SCAN-D4": 96.1, "LC-ωPBE-D3(BJ)": 96.5, "ωB97M-V in C-PCM": 100.7}}, "net_reaction": {"about": "That bond's reaction with the neutral reagent, between separate molecules in the continuum with no explicit water, each at 1 mol/L but for water, which is pure. Against eight measured equilibria, ωB97M-V's net reactions are 28 kJ/mol (109%) too favourable for the four in which HF replaces a borate's OH, and 6 (47%) off on average for the rest. Against the NBS tables (Wagman et al., J. Phys. Chem. Ref. Data 11, Suppl. 2, 1982), ωB97M-V in SMD hydrates a lone HF 14 kJ/mol (43%) too weakly, and a water 4 kJ/mol (16%) too strongly, which by itself makes the side with HF too high.", "smiles": "F + [OH2]->[In]([Cl])([Cl])[SbH2] >> [OH2]->[In]([F])([Cl])[Cl] + [SbH3]", "free_energy_at_25_C_kJ_per_mol": {"ωB97M-V": 29.6, "PBE0-D3(BJ)": 44.8, "r²SCAN-D4": 30.9, "LC-ωPBE-D3(BJ)": 21.3, "CCSD(T)": 32.3, "ωB97M-V in C-PCM": 33.8}, "energy_without_thermal_terms_by_ωB97M-V_kJ_per_mol": 43.3}, "other_saddles_or_held_points": {"about": "These are the structures' own B3LYP-D4 energies, with no thermal terms, above the reactants' complex. None is on the paths above.", "list": [{"between": ["intermediate 2", "an intermediate with the bond whole, and no new group other than water on the metal"], "is_a_saddle": false, "energy_kJ_per_mol": 83.8, "changing_bonds_ang": ["In–F 3.59"]}, {"between": ["the reactants' complex", "an intermediate with the bond whole, and no new group other than water on the metal"], "is_a_saddle": true, "energy_kJ_per_mol": 107.1, "changing_bonds_ang": ["Sb–H 1.79", "O–H 1.53"]}]}, "starts_in_the_search": 9138, "doubts": ["Some of these results are doubtful; see the notes after them."], "series": ["InCl₂(H₂O) bound to an element of group V, in which what changes is the group that leaves", "InCl₂(H₂O)–SbH₂ with each etchant"], "structures_ang": {"the separate cluster": ["O 0.270 -1.469 0.713", "In 0.158 0.838 0.497", "Cl -1.489 1.176 2.294", "Cl 2.294 1.158 1.666", "Sb -0.308 1.463 -2.175", "H 0.198 -1.806 1.624", "H -0.432 -1.922 0.213", "H -1.553 0.276 -2.203", "H 0.862 0.286 -2.627"], "the reactants' complex": ["O -1.406 -0.165 -0.328", "In -0.341 0.567 -2.155", "Cl -1.695 -0.760 -3.713", "Cl 1.705 -0.855 -1.981", "Sb -0.064 3.338 -2.150", "F 0.969 -2.483 2.075", "O -1.061 -2.744 0.242", "O -0.124 1.442 1.462", "O 1.860 -0.421 1.212", "H -1.054 0.350 0.440", "H -1.270 -1.137 -0.119", "H 0.930 3.217 -0.749", "H -1.475 3.449 -1.172", "H 1.359 -1.597 1.718", "H -0.335 -2.760 0.903", "H -0.703 -3.205 -0.533", "H 0.044 2.240 0.929", "H -0.433 1.759 2.325", "H 1.186 0.290 1.357", "H 1.907 -0.527 0.238"], "saddle 1": ["O 1.743 1.059 0.405", "In -1.228 -1.682 -0.044", "Cl 0.546 -2.514 -1.581", "Cl -2.942 -3.456 -0.528", "Sb -2.227 0.918 0.013", "F 0.723 -0.829 1.395", "O -0.756 -2.859 1.870", "O 1.506 0.522 -2.152", "O 0.493 3.270 1.121", "H 1.240 -0.421 -2.111", "H 1.243 1.899 0.645", "H -3.708 0.387 -0.681", "H -1.558 1.200 -1.544", "H 1.257 0.183 0.888", "H 1.670 0.922 -0.593", "H 0.061 -2.381 2.126", "H 2.357 0.522 -2.617", "H -0.508 -3.790 1.737", "H 0.547 3.961 0.440", "H -0.459 3.089 1.210"], "intermediate 1": ["O 0.222 0.039 2.279", "In -1.081 1.795 -1.199", "Cl -0.805 -0.538 -2.043", "Cl 1.292 2.527 -1.007", "Sb -3.005 3.516 -2.245", "F -1.373 1.285 0.844", "O -0.089 -2.490 1.910", "O 2.382 0.168 0.919", "O 1.433 -2.100 -0.346", "H 2.194 0.890 0.285", "H 0.006 -0.959 2.193", "H -2.229 3.413 -3.777", "H -3.993 2.161 -2.625", "H 1.128 0.145 1.792", "H -0.459 0.549 1.704", "H -0.988 -2.771 1.676", "H 2.226 -0.659 0.404", "H 0.428 -2.530 1.070", "H 0.801 -1.678 -0.965", "H 1.910 -2.763 -0.870"], "saddle 2": ["O -1.379 1.671 0.910", "In -1.745 -1.209 -1.588", "Cl -1.591 -1.777 -3.934", "Cl -4.090 -0.910 -1.064", "Sb -0.038 -2.348 0.264", "F -1.099 0.797 -1.638", "O 1.607 0.907 -1.688", "O 2.377 -0.125 0.732", "O 0.829 1.271 2.473", "H 1.889 0.427 1.399", "H -1.274 1.378 -0.023", "H -0.930 -2.720 1.641", "H 0.415 -3.873 -0.282", "H -2.147 1.179 1.238", "H 0.622 0.916 -1.692", "H 1.870 1.822 -1.869", "H 1.345 -1.293 0.614", "H 2.167 0.299 -0.140", "H 1.148 2.150 2.728", "H 0.024 1.438 1.920"], "intermediate 2": ["O -0.348 0.060 -1.509", "In -1.337 -0.174 0.574", "Cl -2.022 -0.537 2.933", "Cl -3.526 0.236 -0.522", "Sb -1.264 -3.070 -0.034", "F -0.918 1.864 0.848", "O 2.125 0.789 -0.756", "O 0.863 -0.536 1.211", "O 1.287 3.133 0.224", "H 0.420 2.708 0.459", "H 0.601 0.338 -1.417", "H -0.569 -3.588 -1.488", "H -2.721 -3.926 -0.114", "H -0.778 0.753 -2.038", "H 1.984 1.734 -0.476", "H 3.006 0.726 -1.155", "H 1.486 -0.101 0.570", "H 1.064 -0.151 2.080", "H 1.068 3.823 -0.421", "H -0.424 -4.080 1.033"], "saddle 3": ["O -1.391 -0.042 0.168", "In -0.443 1.734 -0.721", "Cl 1.613 2.745 -1.505", "Cl -2.249 3.337 -0.704", "Sb 2.153 -1.199 -0.342", "F -0.788 0.741 -2.530", "O -1.277 -1.767 -1.863", "O -0.124 -0.352 2.547", "O 0.253 2.084 1.425", "H -1.388 -0.819 -0.461", "H -0.982 -0.330 1.022", "H 3.856 -1.427 -0.263", "H 1.866 -2.864 -0.024", "H -2.142 -2.077 -2.172", "H 2.151 -1.475 -2.038", "H -1.113 -0.920 -2.345", "H 0.664 -0.919 2.554", "H -0.585 -0.521 3.384", "H -0.224 2.797 1.881", "H 0.151 1.274 1.989"], "the products' complex": ["O -1.402 2.221 -0.511", "In 0.419 1.632 0.744", "Cl 1.578 3.647 -0.072", "Cl 2.259 0.528 1.961", "Sb 2.107 -2.748 -0.076", "F -0.569 2.456 2.362", "O -2.560 -0.196 -0.999", "O -0.797 -0.272 1.060", "O 0.908 0.582 -1.257", "H 1.206 -0.344 -1.143", "H -1.954 1.436 -0.756", "H 3.532 -2.888 0.868", "H 2.100 -4.428 -0.437", "H -1.993 2.830 -0.039", "H -3.501 -0.384 -0.851", "H -2.342 -0.604 -1.852", "H -0.262 -1.081 1.130", "H -1.447 -0.427 0.329", "H 1.619 1.020 -1.756", "H 1.099 -2.979 1.296"], "saddle 4": ["O 0.268 1.736 1.421", "In -0.830 -0.772 -1.221", "Cl -0.079 -1.065 -3.596", "Cl -2.674 -2.475 -1.215", "Sb 1.228 -1.918 0.345", "F -1.640 0.279 0.488", "O 0.474 1.263 -1.305", "O 2.031 0.184 2.642", "O -2.359 0.777 -2.115", "H 1.689 -0.126 3.499", "H -0.041 2.582 1.778", "H 0.743 -3.454 0.869", "H 2.493 -2.396 -0.675", "H -0.549 1.206 1.191", "H 1.365 1.090 -1.648", "H 0.601 1.587 -0.383", "H 1.814 -0.833 1.750", "H 1.355 0.841 2.292", "H -2.897 1.093 -1.369", "H -2.992 0.402 -2.750"]}, "notes_on_the_results": {"doubts": ["For saddle 3: the surface is so flat that the vibrations don't confirm it as a saddle."]}, "run_times": ["search by a learned potential (OrbMol-v2) plus a model of solvation, 5 runs (11 to 20 atoms): 125 to 1,620 s each on 16 vCPUs (AMD EPYC, Intel Xeon).", "convergence of saddles, with the descents to their ends, by B3LYP-D4 in C-PCM water, in PySCF, 9 runs (20 atoms): 408 to 2,189 s each on 8 vCPUs (AMD EPYC, Intel Xeon).", "relaxation of the lowest candidates by B3LYP-D4 in C-PCM water, in PySCF, 4 runs (20 atoms): 329 to 594 s each on 8 vCPUs (AMD EPYC, Intel Xeon).", "vibrations by B3LYP-D4 in C-PCM water, in PySCF, 11 runs (20 atoms): 391 to 734 s each on 16 vCPUs (AMD EPYC, Intel Xeon).", "def2-TZVPD single points in PySCF, in four functionals in SMD water, and in ωB97M-V also in C-PCM and a vacuum, 19 runs (2 to 20 atoms): 11 to 788 s each on 4 vCPUs (AMD EPYC, Intel Xeon).", "search by a learned potential (OrbMol-v2) plus a model of solvation, 4 runs (2 to 9 atoms): 11 to 184 s each on 4 vCPUs (AMD EPYC).", "relaxation of the lowest candidates by B3LYP-D4 in C-PCM water, in PySCF, 9 runs (2 to 11 atoms): 12 to 146 s each on 4 vCPUs (AMD EPYC, Intel Xeon).", "vibrations by B3LYP-D4 in C-PCM water, in PySCF, 6 runs (2 to 11 atoms): 7 to 235 s each on 4 vCPUs (AMD EPYC, Intel Xeon)."]}